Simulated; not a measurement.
{"formula": "Cd2P6O17", "space_group": "P2_1/c", "property": "orbital make-up of the electronic states", "method": {"name": "r²SCAN, with Löwdin's projections of the states", "program": "our DFT code", "known_error": "In our tests on 61 crystals, our DFT code and VASP agreed within 0.05 eV on a centre and 1 point on a share nine times in ten, but another choice of orbitals often changes a share by 10 to 60% of itself, and typically moves a centre by 0.1 eV, or by 0.3 for an early metal's d and 0.7 for a metal's p."}, "notes": ["Our DFT code projects the states on free atoms' orbitals, made orthogonal by Löwdin's method, and our own script averages over energy, so counts and shares are approximate.", "A shell's centre is the mean energy of the middle 80% of its filled states, over all its element's atoms, and its marks are the means around their 10% and 90% points. Its count includes its share of the bonds, so a formally empty shell has one too.", "In our tests against measurement (in arXiv:1505.05245 and arXiv:2007.11150), r²SCAN put the d states of Zn and Cd 1.6 to 3.2 eV too high.", "Energies are from the valence-band top, and states are counted down to −12 eV, or −17 for Cd 4d. A shell may have gaps between its marks, so its centre is a mean and needn't be a level. Weight in a distant band can pull a mark far out, and the centre too.", "The shares of the highest filled and the lowest empty state are means over any states that are degenerate with them. Those within 0.3 eV can differ, since a flatter band nearby can outweigh that state.", "The remaining notes are on the crystal's structure and ground state.", "The gap in r²SCAN is typically 20 to 30% too narrow, by our tests."], "caution": "Some of these results are doubtful; see the notes after them.", "structure": {"cell": {"a": 5.518, "b": 18.145, "c": 7.64, "beta": 111.66}, "sites": [["Cd", "4e", 0.4042, 0.0722, 0.6421], ["P", "4e", 0.0064, 0.0299, 0.1948], ["P", "4e", 0.2123, 0.6773, 0.0269], ["P", "4e", 0.2354, 0.6689, 0.4216], ["O", "2a", 0, 0, 0], ["O", "4e", 0.0115, 0.1178, 0.1578], ["O", "4e", 0.0136, 0.1275, 0.5345], ["O", "4e", 0.1019, 0.7402, 0.4605], ["O", "4e", 0.2392, 0.5117, 0.279], ["O", "4e", 0.2654, 0.0113, 0.3423], ["O", "4e", 0.3228, 0.6875, 0.2538], ["O", "4e", 0.442, 0.6651, 0.9751], ["O", "4e", 0.4503, 0.6396, 0.5841]], "relaxed_in": "r²SCAN", "starting_structure": "a measured one from the Crystallography Open Database"}, "values": {"filled_shells": {"Cd 4d": {"electrons_per_atom": 10.0, "centre_eV": -5.21, "lower_mark_eV": -6.4, "upper_mark_eV": -2.9}, "P 3p": {"electrons_per_atom": 1.1, "centre_eV": -5.9, "lower_mark_eV": -10.5, "upper_mark_eV": -1.7}, "O 2p": {"electrons_per_atom": 5.0, "centre_eV": -2.99, "lower_mark_eV": -7.7, "upper_mark_eV": -0.5}}, "shares_within_0.3_eV_of_the_valence_band_top_percent": {"O 2p": 93, "Cd 4d": 3, "P 3p": 1, "the rest": 2}, "shares_within_0.3_eV_of_the_conduction_band_bottom_percent": {"O 2p": 6, "P 3p": 1, "the rest": 93}, "shares_of_the_highest_filled_state_percent": {"O 2p": 95, "Cd 4d": 3, "P 3p": 1, "the rest": 2}, "shares_of_the_lowest_empty_state_percent": {"O 2p": 5, "the rest": 95}}, "ground_state": {"method": "r²SCAN", "program": "our DFT code", "energy_above_hull_meV_per_atom": 2, "magnetic_order": "none"}, "notes_on_the_results": {"notes": ["What a shell has below the lowest energy that is counted, as in the 2s bands of N, O and F, is left out, so its count can be short. That limit may run through a band here, so the marks and centres of P 3p may depend on it.", "The rest of the states lies in shells that aren't named, such as most elements' outer s, or in no orbital, as between the atoms. At the conduction-band bottom it is so large that the named shells are a poor description. Most metals' empty p shells aren't projected on, so their neighbours' counts and shares take in part of that weight."]}, "run_times": {"this_property": ["Our DFT code, r²SCAN single point with density of states (50 atoms, 60 k-points, 264-point k-mesh for the density of states): 1.8 min on 16 vCPUs (AMD EPYC)."]}}